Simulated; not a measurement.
{"series": "XPS lines: Interstitial O, in a stack of monoclinic HfO₂(010) between W(110) electrodes with 5.6 more O per nm², by its depth", "what_changes": "its depth. The atom with the hole differs too, as each member says", "about": "These values are gathered from the members' own records, and the series may have further members that aren't given here. A pair of members is compared in the methods that have both. The methods disagree on it if two put it in opposite orders, each by more than any stated margin, and it's otherwise too close to tell if one is within that margin. Signs are counted likewise. A percentage is null where the mean size is within the margin. Agreement between methods doesn't show that they're right.", "quantities": [{"quantity": "the added atom's O 1s binding energy from the Fermi level, in eV", "methods_and_checks": ["XPS binding energies by ΔSCF in VASP 6.6.1, with plane waves to 420 eV and PAW potentials, in the meta-GGA r²SCAN, the meta-GGA LAK and the GGA PBEsol, each self-consistent. A binding energy is the total energy with one core electron taken from one atom, less the ground state's, with the atoms held. The valence electrons relax about the hole. The hole is spherical and has no spin, and the other core electrons are frozen, so there are no multiplets, spin–orbit splittings, satellites or widths. The structures were relaxed beforehand in our DFT code's r²SCAN. The runs have the one k-point (¼, ¼, 0), 0.2 eV of Gaussian smearing and no spin. The electron goes to the Fermi level, so the cell stays neutral. The hole's periodic images are removed by this study's own model of a Gaussian charge between grounded plates, with the oxide's calculated optical permittivity. The metal's electrons screen the hole, partly on its own atom, whose gain is counted in the bands within about 1 eV of the Fermi level. Holes are made only in the metal and within about 5.5 Å of it, since in so small a cell a further one and its images can pull the oxide's conduction band down to the Fermi level. The defect has the lowest form that a search found near its site, from starts that were built by rule or proposed by learned potentials. It's named as it was built, and its bonds show what it became. Only a few of the added and near atoms have a hole. Most near ones were picked for a bond to an added atom or for the largest change of their potential in our DFT code, so they aren't typical. The Fermi level sets its charge. Its own images are removed by that model too, with the static permittivity and a charge that is fitted to the far atoms' levels. Each binding energy is calculated as a difference from the same line in a gas, and put on an absolute scale by the measured O 1s at 539.9 eV in H₂O (as given in Huang, J. Chem. Theory Comput., 20, 7990, 2024). A shift uses no measured value. Against measurements, this study's HSE06 values (r²SCAN's at metals) were off on average by 0.32 eV (28.4%) in 55 shifts of atoms at interfaces or defects (with the right sign in 50 of the 51 of 0.3 eV or more), 0.33 eV (12.1%) in 16 shifts between layers (with the right sign in 16 of the 16 of 0.3 eV or more) and 0.42 eV (42% of a typical shift of 1 eV) in 38 lines counted from another element's or from a metal's Fermi level. Our marks are 25% with nine right signs in ten for each of the first two groups, and 0.5 eV for the third. By those, the first misses. Without GeO₂'s values, whose miss led us to change Ge's PAW file, the first group was 0.29 eV (26.6%) off, and the first misses. 49 more measured values have no calculated one. A measured peak's assignment to a bonding is itself often inferred, and some were measured on another shell, as Ga's and Ge's 3d. Of the shifts in the first two groups, O's 12 were 0.50 eV (32.1%) off. As a test of the frozen core, HSE06's shifts between gas molecules were set against all-electron ΔSCF in PySCF: O 1s was, on average over 15 shifts, 0.02 eV (1%) off. Each value is one atom's, in one small model, and atoms of one bonding differ by a few tenths of an eV in a glass. The core is frozen but for the hole."], "members": [{"member": "interstitial O, 3.5 Å into the electrode from the electrode's outer plane at interface 1: O256, added, with bonds to five W", "r²SCAN": 532.22, "LAK": 532.03, "PBEsol": 532.51}, {"member": "interstitial O, 1.5 Å into the monoclinic HfO₂(010) from the electrode's outer plane at interface 1: O256, added, with bonds to two W and one Hf", "r²SCAN": 530.31, "LAK": 530.21, "PBEsol": 530.58}, {"member": "interstitial O, 1.3 Å outside the electrode's outer plane at interface 2: O256, added, with bonds to three W and two Hf", "r²SCAN": 531.1, "LAK": 530.98, "PBEsol": 531.37}], "agreement": {"margin": 0.1, "all methods": {"on_each_member's_sign": {"agree": 3, "disagree": 0}, "on_each_pair's_order": {"agree": 3, "disagree": 0}}, "LAK against r²SCAN": {"on_each_member's_sign": {"agree": 3, "disagree": 0}, "on_each_pair's_order": {"agree": 3, "disagree": 0}, "mean_difference": -0.137, "mean_absolute_difference_as_percent_of_the_mean_size": 0.0, "mean_absolute_difference_in_changes_between_members_as_percent_of_their_mean_size": 4.7}, "PBEsol against r²SCAN": {"on_each_member's_sign": {"agree": 3, "disagree": 0}, "on_each_pair's_order": {"agree": 3, "disagree": 0}, "mean_difference": 0.277, "mean_absolute_difference_as_percent_of_the_mean_size": 0.1, "mean_absolute_difference_in_changes_between_members_as_percent_of_their_mean_size": 1.0}}}, {"quantity": "the change that the defect makes in an atom's W 4f binding energy, in eV", "methods_and_checks": ["XPS binding energies by ΔSCF in VASP 6.6.1, with plane waves to 420 eV and PAW potentials, in the meta-GGA r²SCAN, the meta-GGA LAK and the GGA PBEsol, each self-consistent. A binding energy is the total energy with one core electron taken from one atom, less the ground state's, with the atoms held. The valence electrons relax about the hole. The hole is spherical and has no spin, and the other core electrons are frozen, so there are no multiplets, spin–orbit splittings, satellites or widths. The structures were relaxed beforehand in our DFT code's r²SCAN. The runs have the one k-point (¼, ¼, 0), 0.2 eV of Gaussian smearing and no spin. The electron goes to the Fermi level, so the cell stays neutral. The hole's periodic images are removed by this study's own model of a Gaussian charge between grounded plates, with the oxide's calculated optical permittivity. The metal's electrons screen the hole, partly on its own atom, whose gain is counted in the bands within about 1 eV of the Fermi level. Holes are made only in the metal and within about 5.5 Å of it, since in so small a cell a further one and its images can pull the oxide's conduction band down to the Fermi level. The defect has the lowest form that a search found near its site, from starts that were built by rule or proposed by learned potentials. It's named as it was built, and its bonds show what it became. Only a few of the added and near atoms have a hole. Most near ones were picked for a bond to an added atom or for the largest change of their potential in our DFT code, so they aren't typical. The Fermi level sets its charge. Its own images are removed by that model too, with the static permittivity and a charge that is fitted to the far atoms' levels. Each binding energy is calculated as a difference from the same line in a gas, and put on an absolute scale by the measured W 4f₇/₂ at 37.92 eV in W(CO)₆ (as given in Chen, Lawrence Berkeley Laboratory preprint LBL-11443, 1980). A shift uses no measured value. Against measurements, this study's HSE06 values (r²SCAN's at metals) were off on average by 0.32 eV (28.4%) in 55 shifts of atoms at interfaces or defects (with the right sign in 50 of the 51 of 0.3 eV or more), 0.33 eV (12.1%) in 16 shifts between layers (with the right sign in 16 of the 16 of 0.3 eV or more) and 0.42 eV (42% of a typical shift of 1 eV) in 38 lines counted from another element's or from a metal's Fermi level. Our marks are 25% with nine right signs in ten for each of the first two groups, and 0.5 eV for the third. By those, the first misses. Without GeO₂'s values, whose miss led us to change Ge's PAW file, the first group was 0.29 eV (26.6%) off, and the first misses. 49 more measured values have no calculated one. A measured peak's assignment to a bonding is itself often inferred, and some were measured on another shell, as Ga's and Ge's 3d. Of the shifts in the first two groups, W's 3 were 0.08 eV (22%) off, too small. As a test of the frozen core, HSE06's shifts between gas molecules were set against all-electron ΔSCF in PySCF: W 4f was, in one shift, 0.20 eV (5%) too large. Each value is one atom's, in one small model, and atoms of one bonding differ by a few tenths of an eV in a glass. The core is frozen but for the hole."], "members": [{"member": "interstitial O, 3.5 Å into the electrode from the electrode's outer plane at interface 1: W31, bonded to the added O, with bonds to ten W and one O", "r²SCAN": 0.19, "LAK": 0.2, "PBEsol": 0.17}, {"member": "interstitial O, 3.5 Å into the electrode from the electrode's outer plane at interface 1: W42, bonded to the added O, with bonds to ten W and one O", "r²SCAN": 0.28, "LAK": 0.3, "PBEsol": 0.26}, {"member": "interstitial O, 1.5 Å into the monoclinic HfO₂(010) from the electrode's outer plane at interface 1: W70, bonded to the added O, with bonds to nine W and two O", "r²SCAN": 0.4, "LAK": 0.41, "PBEsol": 0.38}, {"member": "interstitial O, 1.3 Å outside the electrode's outer plane at interface 2: W3, bonded to the added O, with bonds to eight W and two O", "r²SCAN": 0.37, "LAK": 0.38, "PBEsol": 0.35}], "agreement": {"margin": 0.1, "all methods": {"on_each_member's_sign": {"agree": 4, "disagree": 0}, "on_each_pair's_order": {"agree": 3, "disagree": 0, "too_close_to_tell": 3}}, "LAK against r²SCAN": {"on_each_member's_sign": {"agree": 4, "disagree": 0}, "on_each_pair's_order": {"agree": 3, "disagree": 0, "too_close_to_tell": 3}, "mean_difference": 0.0125, "mean_absolute_difference_as_percent_of_the_mean_size": 4.0, "mean_absolute_difference_in_changes_between_members_as_percent_of_their_mean_size": 4.2}, "PBEsol against r²SCAN": {"on_each_member's_sign": {"agree": 4, "disagree": 0}, "on_each_pair's_order": {"agree": 3, "disagree": 0, "too_close_to_tell": 3}, "mean_difference": -0.02, "mean_absolute_difference_as_percent_of_the_mean_size": 6.5, "mean_absolute_difference_in_changes_between_members_as_percent_of_their_mean_size": 0.0}}}, {"quantity": "the change that the defect makes in an atom's Hf 4f binding energy, in eV", "methods_and_checks": ["XPS binding energies by ΔSCF in VASP 6.6.1, with plane waves to 420 eV and PAW potentials, in the meta-GGA r²SCAN, the meta-GGA LAK and the GGA PBEsol, each self-consistent. A binding energy is the total energy with one core electron taken from one atom, less the ground state's, with the atoms held. The valence electrons relax about the hole. The hole is spherical and has no spin, and the other core electrons are frozen, so there are no multiplets, spin–orbit splittings, satellites or widths. The structures were relaxed beforehand in our DFT code's r²SCAN. The runs have the one k-point (¼, ¼, 0), 0.2 eV of Gaussian smearing and no spin. The electron goes to the Fermi level, so the cell stays neutral. The hole's periodic images are removed by this study's own model of a Gaussian charge between grounded plates, with the oxide's calculated optical permittivity. The metal's electrons screen the hole, partly on its own atom, whose gain is counted in the bands within about 1 eV of the Fermi level. Holes are made only in the metal and within about 5.5 Å of it, since in so small a cell a further one and its images can pull the oxide's conduction band down to the Fermi level. The defect has the lowest form that a search found near its site, from starts that were built by rule or proposed by learned potentials. It's named as it was built, and its bonds show what it became. Only a few of the added and near atoms have a hole. Most near ones were picked for a bond to an added atom or for the largest change of their potential in our DFT code, so they aren't typical. The Fermi level sets its charge. Its own images are removed by that model too, with the static permittivity and a charge that is fitted to the far atoms' levels. Each binding energy is calculated as a difference from the same line in a gas. A shift uses no measured value. Against measurements, this study's HSE06 values (r²SCAN's at metals) were off on average by 0.32 eV (28.4%) in 55 shifts of atoms at interfaces or defects (with the right sign in 50 of the 51 of 0.3 eV or more), 0.33 eV (12.1%) in 16 shifts between layers (with the right sign in 16 of the 16 of 0.3 eV or more) and 0.42 eV (42% of a typical shift of 1 eV) in 38 lines counted from another element's or from a metal's Fermi level. Our marks are 25% with nine right signs in ten for each of the first two groups, and 0.5 eV for the third. By those, the first misses. Without GeO₂'s values, whose miss led us to change Ge's PAW file, the first group was 0.29 eV (26.6%) off, and the first misses. 49 more measured values have no calculated one. A measured peak's assignment to a bonding is itself often inferred, and some were measured on another shell, as Ga's and Ge's 3d. As a test of the frozen core, HSE06's shifts between gas molecules were set against all-electron ΔSCF in PySCF: Hf 4f was, on average over 3 shifts, 0.29 eV (21%) too large. Each value is one atom's, in one small model, and atoms of one bonding differ by a few tenths of an eV in a glass. The core is frozen but for the hole."], "members": [{"member": "interstitial O, 1.5 Å into the monoclinic HfO₂(010) from the electrode's outer plane at interface 1: Hf84, bonded to the added O, with bonds to seven O", "note": "In r²SCAN, LAK and PBEsol the hole on Hf84 with the defect takes much of an electron from the metal, so its line is a well-screened state's, up to about 1 eV under the poorly screened one. In r²SCAN, LAK and PBEsol the hole on Hf84 in the clean stack takes much of an electron from the metal, so its line is a well-screened state's, up to about 1 eV under the poorly screened one.", "r²SCAN": -0.01, "LAK": 0.02, "PBEsol": -0.04}, {"member": "interstitial O, 1.3 Å outside the electrode's outer plane at interface 2: Hf229, bonded to the added O, with bonds to eight O", "note": "In r²SCAN, LAK and PBEsol the hole on Hf229 with the defect takes much of an electron from the metal, so its line is a well-screened state's, up to about 1 eV under the poorly screened one.", "r²SCAN": 0.56, "LAK": 0.56, "PBEsol": 0.54}], "agreement": {"margin": 0.1, "all methods": {"on_each_member's_sign": {"agree": 1, "disagree": 0, "too_close_to_tell": 1}, "on_each_pair's_order": {"agree": 1, "disagree": 0}}, "LAK against r²SCAN": {"on_each_member's_sign": {"agree": 1, "disagree": 0, "too_close_to_tell": 1}, "on_each_pair's_order": {"agree": 1, "disagree": 0}, "mean_difference": 0.015, "mean_absolute_difference_as_percent_of_the_mean_size": 5.3, "mean_absolute_difference_in_changes_between_members_as_percent_of_their_mean_size": 5.3}, "PBEsol against r²SCAN": {"on_each_member's_sign": {"agree": 1, "disagree": 0, "too_close_to_tell": 1}, "on_each_pair's_order": {"agree": 1, "disagree": 0}, "mean_difference": -0.025, "mean_absolute_difference_as_percent_of_the_mean_size": 8.8, "mean_absolute_difference_in_changes_between_members_as_percent_of_their_mean_size": 1.8}}}, {"quantity": "the change that the defect makes in an atom's O 1s binding energy, in eV", "methods_and_checks": ["XPS binding energies by ΔSCF in VASP 6.6.1, with plane waves to 420 eV and PAW potentials, in the meta-GGA r²SCAN, the meta-GGA LAK and the GGA PBEsol, each self-consistent. A binding energy is the total energy with one core electron taken from one atom, less the ground state's, with the atoms held. The valence electrons relax about the hole. The hole is spherical and has no spin, and the other core electrons are frozen, so there are no multiplets, spin–orbit splittings, satellites or widths. The structures were relaxed beforehand in our DFT code's r²SCAN. The runs have the one k-point (¼, ¼, 0), 0.2 eV of Gaussian smearing and no spin. The electron goes to the Fermi level, so the cell stays neutral. The hole's periodic images are removed by this study's own model of a Gaussian charge between grounded plates, with the oxide's calculated optical permittivity. The metal's electrons screen the hole, partly on its own atom, whose gain is counted in the bands within about 1 eV of the Fermi level. Holes are made only in the metal and within about 5.5 Å of it, since in so small a cell a further one and its images can pull the oxide's conduction band down to the Fermi level. The defect has the lowest form that a search found near its site, from starts that were built by rule or proposed by learned potentials. It's named as it was built, and its bonds show what it became. Only a few of the added and near atoms have a hole. Most near ones were picked for a bond to an added atom or for the largest change of their potential in our DFT code, so they aren't typical. The Fermi level sets its charge. Its own images are removed by that model too, with the static permittivity and a charge that is fitted to the far atoms' levels. Each binding energy is calculated as a difference from the same line in a gas, and put on an absolute scale by the measured O 1s at 539.9 eV in H₂O (as given in Huang, J. Chem. Theory Comput., 20, 7990, 2024). A shift uses no measured value. Against measurements, this study's HSE06 values (r²SCAN's at metals) were off on average by 0.32 eV (28.4%) in 55 shifts of atoms at interfaces or defects (with the right sign in 50 of the 51 of 0.3 eV or more), 0.33 eV (12.1%) in 16 shifts between layers (with the right sign in 16 of the 16 of 0.3 eV or more) and 0.42 eV (42% of a typical shift of 1 eV) in 38 lines counted from another element's or from a metal's Fermi level. Our marks are 25% with nine right signs in ten for each of the first two groups, and 0.5 eV for the third. By those, the first misses. Without GeO₂'s values, whose miss led us to change Ge's PAW file, the first group was 0.29 eV (26.6%) off, and the first misses. 49 more measured values have no calculated one. A measured peak's assignment to a bonding is itself often inferred, and some were measured on another shell, as Ga's and Ge's 3d. Of the shifts in the first two groups, O's 12 were 0.50 eV (32.1%) off. As a test of the frozen core, HSE06's shifts between gas molecules were set against all-electron ΔSCF in PySCF: O 1s was, on average over 15 shifts, 0.02 eV (1%) off. Each value is one atom's, in one small model, and atoms of one bonding differ by a few tenths of an eV in a glass. The core is frozen but for the hole."], "members": [{"member": "interstitial O, 1.5 Å into the monoclinic HfO₂(010) from the electrode's outer plane at interface 1: O96, 3.2 Å from the defect's centre, with bonds to four Hf", "r²SCAN": 0.11, "LAK": 0.12, "PBEsol": 0.11}, {"member": "interstitial O, 1.3 Å outside the electrode's outer plane at interface 2: O243, 2.4 Å from the defect's centre, with bonds to two Hf and one W", "r²SCAN": -0.22, "LAK": -0.2, "PBEsol": -0.2}], "agreement": {"margin": 0.1, "all methods": {"on_each_member's_sign": {"agree": 2, "disagree": 0}, "on_each_pair's_order": {"agree": 1, "disagree": 0}}, "LAK against r²SCAN": {"on_each_member's_sign": {"agree": 2, "disagree": 0}, "on_each_pair's_order": {"agree": 1, "disagree": 0}, "mean_difference": 0.015, "mean_absolute_difference_as_percent_of_the_mean_size": 9.1, "mean_absolute_difference_in_changes_between_members_as_percent_of_their_mean_size": 3.0}, "PBEsol against r²SCAN": {"on_each_member's_sign": {"agree": 2, "disagree": 0}, "on_each_pair's_order": {"agree": 1, "disagree": 0}, "mean_difference": 0.01, "mean_absolute_difference_as_percent_of_the_mean_size": 6.1, "mean_absolute_difference_in_changes_between_members_as_percent_of_their_mean_size": 6.1}}}]}